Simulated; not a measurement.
{"step": "Ru(C6H6)(chd)* + O* → Ru(cyclo[CCHCHCHCHCH])(chd)* + OH*", "abbreviations": {"chd": "1,3-cyclohexadiene, C6H8", "C6H6": "benzene, C6H6"}, "face": "Ru(10-11)", "about": "Part of a network of reactions for the thermal atomic layer deposition of Ru on itself. The slab was cut from the crystal at rev-vdW-DF2's lattice (a = 2.711, c = 4.276 Å), and is 6.5 Å thick, with its lowest 50% of atoms held. In rev-vdW-DF2 its surface energy is 10% above that of the lowest face that was tried, (0001). In rev-vdW-DF2's tests of this slab with Cl, CO and an adatom, a finer k-mesh than the energies' moved an energy of adsorption by up to 0.02 eV (1.0%), a wider cell (where the site was the same) by 0.008 eV (0.4%), and more held layers by 0.09 eV (4.8%), where the percentages are of those energies' mean size.", "method": "Plane-wave PAW DFT in our DFT code. rev-vdW-DF2 made the structures and vibrations, from starts that learned potentials proposed, and r²SCAN+rVV10, optB88-vdW and RPBE are single points on those structures. optB88-vdW is close kin to rev-vdW-DF2, so their agreement shows little, and RPBE has no dispersion, so it binds large fragments too weakly. A star marks what is adsorbed. Each fragment is alone in its cell on a clean face, where a film that grows is crowded and rough. Energies are electronic, with no zero-point energy unless they say so. The slab is Ru96, with its lowest 48 atoms held, in a cell of 1.59 nm² by 27.5 Å, with a dipole correction. Its k-mesh is 2×2 shifted for structures and 2×2 shifted for energies, which are extrapolated from a Gaussian smearing of 0.2 eV. Each energy had a search for lower electronic states. rev-vdW-DF2's also tested for a magnet, and the other methods have spin only where it found one. Wavenumbers are with the slab held still, so by the reduced mass the stretch of a bond to one of its atoms is too low, by up to about half where that atom is much the lighter. Reactants and products are each at their lowest found, and apart, from runs that aren't among those timed here. For a metal complex that any cycle doses, a whole silane, H2, O2, O3 and N2O, that is only among the forms in which it lands from the gas. Atoms count as bonded within 1.22 times the sum of their covalent radii plus 0.1 Å, and hollows of different stacking aren't told apart.", "search": "The learned potential PET-MAD began 18 scans and 40 guesses with the bonds half made, and refined the lowest, which it also tried at 24 other places. Another learned potential climbed from 32 copies of the lowest tops. DFT tried 4 of the lowest paths, and a lower one may exist. Moves between sites and conformers are taken to be faster than the step. One calculator jumped between all these structures, which is the likely cause of any warning on its trajectory's energy.", "known_errors": ["Against 15 barriers of small molecules on Ru, Rh, Ir and NiAl, derived from measurements (three are those of functionals that match molecular beams, one of them RPBE), the mean absolute error was 0.41 eV (46% of the mean size) in rev-vdW-DF2, 0.50 (55%) in r²SCAN+rVV10, 0.35 (39%) in optB88-vdW and 0.16 (18%) in RPBE. On average rev-vdW-DF2 put the 7 from the gas 0.56 eV (77%) too low, the 5 splittings on the surface 0.29 eV (31%) too low and the 3 recombinations 0.28 eV (22%) too high. In rev-vdW-DF2, 29 differences between them of over 0.2 eV (0.87 on average) were 58% off, and 86% had the right sign. So rev-vdW-DF2 missed our pass mark (0.2 eV and 25%, with differences under 50% off and 85% right in sign). RPBE met it. Trends between faces are barely tested. No measured case had a halogen, a precursor or a large ligand, or was on Mo or a silicide.", "In all 26 whole reactions that were checked against tabulated enthalpies (of metal halides, carbonyls and RuO₄), all four methods put the way from the gaseous precursor to the film too far uphill, by a mean 1.6 to 1.9 eV a molecule (47% to 57% of the mean size). Their spread doesn't show this error, and how it's shared among the steps is unknown.", "A random 162 steps were searched again on PET-MAD alone, about three times as hard and from another seed. In rev-vdW-DF2 its top was over 0.1 eV lower (about 14% of a typical barrier) in 24, and that much higher in 11. Only 10 of the lower ones were converged saddles that lead to the products, and those were at most 0.5 eV lower.", "As a test of the program alone, VASP made r²SCAN+rVV10 single points on the same structures for 1099 steps of smaller fragments without spin. Its barriers differed from our DFT code's by a mean 0.004 eV (0.6% of their mean size), and by at most 0.03."], "outcome": "The top is a saddle that was converged on DFT's forces, with a negative curvature along its mode. DFT relaxations from its two sides gave the structures before and after it. Those could stop at 0.05 eV/Å, so either may be a shelf and no true minimum.", "top_above_the_reactants_eV": {"rev-vdW-DF2": 1.35, "r²SCAN+rVV10": 1.41, "optB88-vdW": 1.37, "RPBE": 1.46, "range": "0.11 eV, 8% of their mean size (0.06 eV without RPBE)"}, "reaction_energy_eV": {"rev-vdW-DF2": -2.57, "r²SCAN+rVV10": -2.83, "optB88-vdW": -2.47, "RPBE": -1.52, "range": "1.31 eV, 56% of their mean size (0.36 eV without RPBE)", "signs": "agree"}, "rates": {"about": "By transition-state theory, at kT/h over the highest in free energy of the top and the two sides, with no tunnelling, diffusion or count of equivalent paths. Where two fragments meet, a constant is per site, and is to be multiplied by both coverages. The adsorbate's atoms vibrate harmonically on a rigid slab, with imaginary modes and those under 50 cm⁻¹ raised to that, which understates the entropy of what is loosely bound.", "°C": [200, 300, 400], "forward": {"rev-vdW-DF2_zero_point_change_to_the_top_eV": -0.16, "rev-vdW-DF2_prefactor_over_the_top_at_300_°C_per_s": "1.4e+13", "log10_rate_constant_per_s": {"rev-vdW-DF2": [0.3, 2.6, 4.2], "r²SCAN+rVV10": [-0.2, 2.1, 3.8], "optB88-vdW": [0.2, 2.5, 4.1], "RPBE": [-0.8, 1.7, 3.5], "range": [1.1, 0.9, 0.7], "range_without_RPBE": [0.5, 0.5, 0.4]}}, "backward": {"rev-vdW-DF2_zero_point_change_to_the_top_eV": -0.09, "rev-vdW-DF2_prefactor_over_the_top_at_300_°C_per_s": "2.8e+13", "log10_rate_constant_per_s": {"rev-vdW-DF2": [-27.4, -20.3, -15.2], "r²SCAN+rVV10": [-30.7, -23.0, -17.6], "optB88-vdW": [-26.5, -19.5, -14.6], "RPBE": [-17.3, -11.9, -8.2], "range": [13.4, 11.1, 9.4], "range_without_RPBE": [4.2, 3.5, 3.0]}}}, "in_rev-vdW-DF2": {"apart": {"Ru(C6H6)(chd)*": "C to 1 Ru (×5)", "O*": "O to 3 Ru", "Ru(cyclo[CCHCHCHCHCH])(chd)*": "Ru to 4 Ru; C to 1 Ru (×7)", "OH*": "O to 3 Ru"}, "along_the_path": {"before": {"eV_against_the_top_on_the_structures_mesh": -1.37, "parting_C18–H19_Å": 1.1, "forming_H19–O28_Å": 3.32, "bonded": "C to 1 Ru (×5); O to 3 Ru"}, "top": {"eV_against_the_top_on_the_structures_mesh": 0.0, "parting_C18–H19_Å": 1.53, "forming_H19–O28_Å": 1.15, "bonded": "C to 1 Ru (×5); O to 2 Ru"}, "after": {"eV_against_the_top_on_the_structures_mesh": -0.41, "parting_C18–H19_Å": 2.64, "forming_H19–O28_Å": 0.98, "bonded": "C to 1 Ru (×4); C to 3 Ru; O to 2 Ru"}}, "at_the_top": {"bonds_to_the_slab_Å": {"C16–Ru(s)": [2.24], "C18–Ru(s)": [2.12], "C20–Ru(s)": [2.51], "C22–Ru(s)": [2.29], "C26–Ru(s)": [2.31], "O28–Ru(s)": [2.02, 2.02]}, "own_bonds_Å": {"Ru1–C2": 2.14, "Ru1–C4": 2.14, "C2–C4": 1.43, "Ru1–C6": 2.15, "C4–C6": 1.43, "C6–C8": 1.52, "C8–C11": 1.54, "Ru1–C14": 2.15, "C2–C14": 1.43, "C11–C14": 1.52, "Ru1–C16": 2.24, "Ru1–C18": 2.26, "C16–C18": 1.49, "Ru1–C20": 2.23, "C18–C20": 1.47, "Ru1–C22": 2.29, "C20–C22": 1.47, "Ru1–C24": 2.17, "C22–C24": 1.45, "Ru1–C26": 2.33, "C16–C26": 1.47, "C24–C26": 1.45, "H19–O28": 1.15}, "bader_charge_e": -0.85, "bader_charges_e": {"Ru1": 0.69, "C2": -0.1, "C4": -0.1, "C6": -0.1, "C8": 0.06, "C11": 0.06, "C14": -0.1, "C16": -0.21, "C18": -0.37, "C20": -0.19, "C22": -0.18, "C24": -0.07, "C26": -0.15, "O28": -0.98}, "work_function_eV": {"clean": 5.2, "with_it": 4.23}, "d_band_centre_of_the_bonded_atoms_when_clean_eV": -1.37, "largest_move_of_a_slab_atom_Å": 0.14, "wavenumbers_cm-1": "1054i 36 44 60 68 79 99 111 121 158 203 224 295 316 334 339 382 393 401 430 443 475 487 515 549 554 566 604 612 780 784 805 819 829 830 845 860 866 872 891 893 919 928 935 945 984 996 1005 1054 1057 1082 1097 1107 1126 1143 1168 1223 1230 1242 1283 1301 1306 1314 1328 1363 1377 1384 1411 1415 1439 1449 2898 2910 2958 2960 2975 3006 3027 3028 3066 3068 3075 3082 3084", "structure_Å": "Ru1 0.00 0.00 3.86; C2 -0.38 -0.70 5.84; H3 -0.22 -1.75 6.10; C4 0.69 0.24 5.86; H5 1.70 -0.05 6.15; C6 0.36 1.53 5.32; H7 1.20 2.22 5.14; C8 -0.97 2.20 5.64; H9 -1.14 3.01 4.92; H10 -0.90 2.68 6.64; C11 -2.12 1.17 5.59; H12 -2.86 1.47 4.83; H13 -2.66 1.14 6.56; C14 -1.60 -0.22 5.27; H15 -2.37 -0.96 5.05; C16 0.91 0.97 2.06; H17 1.28 1.99 2.24; C18 -0.54 0.80 1.81; H19 -1.28 2.13 1.74; C20 -1.05 -0.58 1.97; H21 -2.14 -0.73 2.03; C22 -0.19 -1.71 2.34; H23 -0.65 -2.63 2.69; C24 1.18 -1.43 2.72; H25 1.81 -2.25 3.07; C26 1.79 -0.16 2.38; H27 2.81 0.03 2.73; O28 -1.87 3.08 1.48; Ru(s) 1.72 0.25 0.10; Ru(s) -0.93 0.65 -0.28; Ru(s) -0.10 -1.91 0.07; Ru(s) -1.23 4.42 0.10; Ru(s) -3.07 2.29 0.06"}}, "notes": ["Ru(C6H6)(chd)* is taken as it lands from the gas, with no full bond from its Ru to the slab. A form with one may be much lower, and may be the one in which it lands on another face.", "Whatever has over nine atoms other than H is in a wider cell than the rest. Each energy is taken against its own cell's clean slab."], "doubts": ["Some of these results are doubtful; see the notes after them."], "notes_on_the_results": {"doubts": ["Ru(cyclo[CCHCHCHCHCH])(chd)* has a ring that lies on the slab, and holds its Ru by only one carbon, so it's well on the way to splitting."]}, "run_times": ["a search for a fragment's poses with the learned potential PET-MAD (123 atoms): 1,108 s on 16 vCPUs (AMD EPYC).", "a search for a step's saddles with the learned potential PET-MAD (124 atoms): 1,618 s on 16 vCPUs (AMD EPYC).", "rev-vdW-DF2 search for a saddle and its ends in our DFT code, with the learned potential PET-MAD choosing the steps, 2 runs (124 atoms): 1,506 to 10,412 s each on 16 vCPUs (AMD EPYC, Intel Xeon).", "rev-vdW-DF2 relaxation of a slab in our DFT code (96 atoms): 107 s on 16 vCPUs (Intel Xeon).", "rev-vdW-DF2 single point on a slab in our DFT code, with a search for lower electronic states, 3 runs (96 to 124 atoms): 41 to 2,312 s each on 16 vCPUs (AMD EPYC, Intel Xeon).", "r²SCAN+rVV10 single point on a slab in our DFT code, with a search for lower electronic states, 2 runs (96 to 124 atoms): 284 to 336 s each on 16 vCPUs (AMD EPYC).", "optB88-vdW single point on a slab in our DFT code, with a search for lower electronic states, 2 runs (96 to 124 atoms): 58 to 313 s each on 16 vCPUs (AMD EPYC, Intel Xeon).", "RPBE single point on a slab in our DFT code, with a search for lower electronic states, 2 runs (96 to 124 atoms): 48 to 122 s each on 16 vCPUs (AMD EPYC, Intel Xeon).", "searches for saddles and their ends with a learned potential, and not DFT (124 atoms): 23 s on one shared H100.", "rev-vdW-DF2 force constants of an adsorbate by finite differences in our DFT code, 5 runs (124 atoms): 1,480 to 3,819 s each on 16 vCPUs (AMD EPYC, Intel Xeon)."]}